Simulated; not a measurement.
{"formula": "CoNiZnAl", "space_group": "F-43m", "property": "Bader charges", "method": {"name": "r²SCAN, with Bader's analysis of the density", "program": "our DFT code", "known_error": "In our tests on over 100 crystals, our DFT code's and VASP's mean charges of an element differed by 0.01 e in the median, and by about 0.3 e at most, in perchlorates, where our DFT code's match a calculation with all the electrons."}, "notes": ["A Bader charge is not an oxidation state: in a salt it's usually smaller, and in an alloy it also counts how the atoms share the space.", "Our own script averages the atoms' charges, and gives any maximum of the density on a bond between two like atoms of a non-metal or metalloid to those atoms.", "Electrons between the atoms, as in an electride, count as an atom's unless the density has a maximum there.", "The remaining notes are on the crystal's structure and ground state.", "r²SCAN puts the magnetic metals Cr, Fe and Co too low in energy beside many of their compounds, so one that has been made can seem unstable, most of all where that element is among its competing phases.", "r²SCAN can give a metal moments that are too large, or that the real one lacks, and can choose the wrong order."], "structure": {"cell": {"a": 5.714}, "sites": [["Co", "4a", 0, 0, 0], ["Ni", "4b", 0.5, 0.5, 0.5], ["Zn", "4c", 0.25, 0.25, 0.25], ["Al", "4d", 0.75, 0.75, 0.75]], "relaxed_in": "r²SCAN", "starting_structure": "a calculated one from the Open Quantum Materials Database"}, "values": {"mean_charges_e": {"Co": -0.89, "Ni": -1.06, "Zn": 0.12, "Al": 1.82}, "mean_basin_volumes_Å3": {"Co": 14.6, "Ni": 14.8, "Zn": 11.2, "Al": 6.0}}, "ground_state": {"method": "r²SCAN", "program": "our DFT code", "energy_above_hull_meV_per_atom": 29, "magnetic_order": "antiferromagnetic"}, "run_times": {"this_property": ["Our DFT code, r²SCAN single point with Bader charges (8 atoms, 864 k-points, spin-polarised): 3.4 min on 4 vCPUs (Intel Xeon)."]}}